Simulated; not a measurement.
{"formula": "La8Cu2Zn", "space_group": "C2/m", "property": "Bader charges", "method": {"name": "r²SCAN, with Bader's analysis of the density", "program": "our DFT code", "known_error": "In our tests on over 100 crystals, our DFT code's and VASP's mean charges of an element differed by 0.01 e in the median, and by about 0.3 e at most, in perchlorates, where our DFT code's match a calculation with all the electrons."}, "notes": ["Sites are numbered by element in the order of the structure's list, and are given only where an element's atoms differ by 0.05 e or more.", "A Bader charge is not an oxidation state: in a salt it's usually smaller, and in an alloy it also counts how the atoms share the space.", "Our own script averages the atoms' charges, and gives any maximum of the density on a bond between two like atoms of a non-metal or metalloid to those atoms.", "Electrons between the atoms, as in an electride, count as an atom's unless the density has a maximum there."], "values": {"mean_charges_e": {"La": 0.63, "Cu": -1.69, "Zn": -1.63}, "charges_of_unlike_sites_e": {"La1": 0.38, "La2": 0.84, "La3": 0.58, "La4": 0.7}, "mean_basin_volumes_Å3": {"La": 30.2, "Cu": 28.9, "Zn": 32.4}}, "structure": {"cell": {"a": 18.738, "b": 5.25, "c": 7.152, "beta": 109.32}, "sites": [["La", "4i", 0.0877, 0, 0.4713], ["La", "4i", 0.1753, 0, 1.0015], ["La", "4i", 0.3061, 0, 0.6586], ["La", "4i", 0.4727, 0, 0.2203], ["Cu", "4i", 0.3256, 0, 0.2711], ["Zn", "2a", 0, 0, 0]], "relaxed_in": "r²SCAN", "starting_structure": "a calculated one from the Alexandria database"}, "ground_state": {"method": "r²SCAN", "program": "our DFT code", "energy_above_hull_meV_per_atom": 10, "magnetic_order": "none"}, "run_times": {"this_property": ["Our DFT code, r²SCAN single point with Bader charges (11 atoms, 315 k-points): 33 s on 16 vCPUs (AMD EPYC)."]}}